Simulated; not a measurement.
{"formula": "Y3Sc4", "space_group": "C2/m", "property": "plasma frequency and Fermi velocity", "method": {"name": "r²SCAN", "program": "The DFT code and BoltzTraP2 26.3.1", "known_error": "In our tests on 28 metals, its plasma frequencies missed the measured ones by 13% in the median and were mostly too high, most of all in the magnets Fe and FeSn, at 1.7 and 2.6 times the measured."}, "notes": ["BoltzTraP2 interpolated the bands from 770 irreducible k-points. The sums over the Fermi surface are at 300 K, without spin–orbit coupling. The plasma frequency is Drude's, unscreened. All electrons are taken to have one mean free path λ, which isn't calculated. Correlations that make electrons heavier are left out.", "These are the figures of the magnetic order that is given, and can change much with that order.", "The remaining notes are on the crystal's structure and ground state.", "r²SCAN can give a metal moments that are too large, or that the real one lacks, and can choose the wrong order."], "caution": "The crystal's structure or ground state is in some doubt; see the notes after the results.", "structure": {"cell": {"a": 10.766, "b": 4.965, "c": 7.604, "beta": 98.13}, "sites": [["Y", "2a", 0, 0, 0], ["Y", "4i", 0.4237, 0, 0.2856], ["Sc", "4i", 0.1465, 0, 0.4408], ["Sc", "4i", 0.2861, 0, 0.8504]], "relaxed_in": "r²SCAN", "starting_structure": "a calculated one from the Alexandria database"}, "values": {"plasma_frequency_eV": 2.04, "rms_fermi_velocity_1e5_m_per_s": 2.13, "resistivity_times_mean_free_path_1e-16_ohm_m2": 27.0, "lowest_plasma_frequency_eV": 1.75, "highest_plasma_frequency_eV": 2.38, "resistivity_times_mean_free_path_along_best_axis_1e-16_ohm_m2": 20.1, "resistivity_times_mean_free_path_along_worst_axis_1e-16_ohm_m2": 34.0, "spin_polarisation_of_current_percent": -4}, "ground_state": {"method": "r²SCAN", "program": "dft", "energy_above_hull_meV_per_atom": 104, "magnetic_order": "ferrimagnetic", "kind_of_order_is_decided_in_this_method": false}, "notes_on_the_results": {"notes": ["The plasma frequency is 2.38 eV along b, 1.95 at 8° from a and 1.75 at 8° from the normal to the ab plane, with a root mean square of 2.04.", "The resistivity times λ is 20.1 × 10⁻¹⁶ Ω m² along b, 31.0 at 5° from a and 34.0 at 5° from the normal to the ab plane, with a harmonic mean of 27.0.", "The mean plasma frequency is 1.41 eV for the majority spin and 1.48 eV for the minority spin, which add in squares. In these sums the two spins have 0.41 and 0.60 states per eV and atom, with root-mean-square velocities of 2.31 and 2.00 × 10⁵ m/s. With one relaxation time, the current's spin polarisation is 4%, in favour of the minority spin.", "The remaining notes are on the crystal's structure and ground state.", "The magnetic order is undecided, since the lowest states are too close to rank with confidence."]}, "run_times": {"this_property": ["r²SCAN single point with band energies, 5 runs (7 atoms, 480 k-points, spin-polarised): from 55 s (bands at 113 k-points) to 1.9 min (bands at 770 k-points) on 16 vCPUs (Intel Xeon), summing to 6.5 min.", "BoltzTraP2, band interpolation and Boltzmann transport, 3 runs (7 atoms, 14 bands): from 5 s (113 irreducible k-points) to 8 s (770 irreducible k-points) on 4 vCPUs (Intel Xeon), summing to 18 s.", "Together these used 1.8 vCPU-hours."]}}